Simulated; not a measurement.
{"formula": "Si", "space_group": "Fd-3m", "property": "point defect", "of": {"defect": "interstitial K"}, "method": {"name": "r²SCAN supercell at one k-point, searched from several starting structures in PBEsol, corrected for its size, and set against HSE06's band edges, with the energies of the states that are stable or nearly so from a larger supercell of 128 atoms", "program": "VASP 6.6.1, with our DFT code for the band edges and the permittivity, and pydefect 0.10.1 for the correction", "known_error": "This sort of defect wasn't checked systematically, but donors' levels deeper than 0.1 eV were 0.4 eV from measured ones on average, and anion vacancies' 0.6 eV; formation energies were 0.5 eV off for Schottky and Frenkel pairs, nearly all in halides, and a like calculation of neutral oxygen vacancies was 0.8 eV off; those tests had no larger supercell."}, "notes": ["Charges from +1 to −1 were calculated, in a supercell of 54 atoms whose images lie 11.5 Å apart. There, at one mean-value k-point, away from Γ, VASP relaxed six defect structures with PBEsol, and then, with r²SCAN, the best at each charge that the defect held. A relaxation stops, often at its first step in the second functional, once it is predicted to gain under 4 meV more in the first or 8 meV in the second, and that gain is counted. One that runs out of steps may have up to 50 meV left. The size correction (after Kumagai and Oba) uses a static permittivity of 11.7.", "Only its likeliest places were calculated, so a lower one may have been missed. Only the nearest neighbours are listed, so longer bonds may be left out."], "caution": "Some of these results are doubtful; see the notes after them.", "values": {"host_band_gap_eV": 1.15, "stable_charges": [1, 0], "transition_levels": [{"charges": "+1/0", "above_valence_band_eV": 1.12, "below_conduction_band_eV": 0.03, "kind": "shallow donor"}], "formation_energy_with_fermi_level_at_valence_band_top_eV": {"+1": 4.46, "0": 5.58}, "formation_energy_with_fermi_level_in_mid_gap_eV": 5.03, "growth_for_these_energies": {"favours_the_defect": "most", "chemical_potentials_from_elements_at_0_K_eV": {"K": -0.28}, "in_equilibrium_with": ["solid KSi from the Materials Project"]}}, "measured": ["Measured on Si (Fd-3m): defect level below the conduction band 0.1 eV (for K, donor, interstitial, implanted, annealed 670 C).", "Measured on Si (Fd-3m): defect level below the conduction band 0.1 eV (for K, donor, interstitial, ion-implanted, annealed 670 C).", "Measured on Si (Fd-3m): defect level below the conduction band 0.04 eV (for K, donor, interstitial, implanted, annealed 720 C).", "Measured on Si (Fd-3m): defect level below the conduction band 0.04 eV (for K, donor, interstitial, ion-implanted, annealed 720 C)."], "structure": {"origin_choice": 2, "cell": {"a": 5.444}, "sites": [["Si", "8a", 0.125, 0.125, 0.125]], "relaxed_in": "r²SCAN", "starting_structure": "a measured one from the Crystallography Open Database"}, "ground_state": {"method": "r²SCAN", "program": "our DFT code", "energy_above_hull_meV_per_atom": 0, "magnetic_order": "none"}, "notes_on_the_results": {"notes": ["Aligned by the mean electrostatic potential, HSE06's valence-band top lies 0.27 eV below r²SCAN's, and its conduction-band bottom 0.09 eV above r²SCAN's, whose gap is 0.79 eV with the supercell's settings. Unless it is said below, a deep level stays put while those edges move, so its depth changes by that edge's shift.", "With r²SCAN, VASP also relaxed the states that are stable or nearly so in a larger supercell, of 128 atoms whose images lie 15.4 Å apart, and corrected them likewise. That changed their energies by −0.14 eV at +1. The results include those changes, while the structures and any other state's energy are the first cell's. Counting from the valence-band top, the first cell alone gave (+1/0) shallow, about 0.028 eV from the conduction-band bottom by a hydrogen-like model. A still larger cell might move the formation energy by up to as much again, either way.", "The level (+1/0) is shallow: no deeper state of its electron was found by a search that began in PBEsol, and a hydrogen-like model with a calculated band mass of 0.28 free-electron masses binds it by roughly 0.028 eV.", "At a charge of +1, it has 10 Si at 2.56 to 2.82 Å.", "From its element at 0 K, whatever else that would form, it costs 0.28 eV less.", "These further numbers aren't settled. A state at a charge of 0 isn't counted, since some of the charge is in a band. If it is counted, then by r²SCAN's own states, at +1, 0 and −1, (+1/0) lies 0.30 eV inside the conduction band. A carrier in a wide orbital is counted from its band edge there, and moves with it from r²SCAN to HSE06. The energy of so spread an electron depends on the cell. At its one k-point, the perfect crystal's lowest empty level lies 0.40 eV above the conduction-band bottom.", "With the Fermi level at the valence-band top, the formation energy is 8.86 eV at a charge of −1. By these runs that charge is never stable, and in a larger cell the defect may not keep it.", "The functionals r²SCAN, HSE06 and DD-RSH-CAM agree that this defect can turn positive (a donor level), and that it is stable at a charge of +1 and 0. A level counts here however deep it is, and needn't dope the crystal. The one level that can be compared is (+1/0): r²SCAN, HSE06 and DD-RSH-CAM make it shallow by the same hydrogen-like model, and differ by 1% of the gap. These results aren't independent: each hybrid starts from r²SCAN's structures and spins and tries no other charge, and r²SCAN takes HSE06's band edges.", "Across a series of dopants between the atoms in this crystal, r²SCAN, HSE06 and DD-RSH-CAM mostly agree on the trend of the levels that all three give as values. Among 7 dopants, 17 pairs of those levels have the same charges and lie at least 5% of the gap apart in some functional, and all three put 15 of these pairs in the same order. That leaves out any level that one of them doesn't settle, on which they may agree less. On whether a dopant can turn positive, negative, both or neither anywhere in the gap, they agree for 14 of the 14 whose stable charges all three give.", "The remaining notes are on the crystal's structure and ground state.", "At its size, the gap in r²SCAN is typically 20 to 40% too narrow, by our tests, and can be under half the real one."]}, "run_times": {"this_property": ["Our DFT code, r²SCAN single point (2 atoms, 6×6×6 k-mesh): 5 s on 4 vCPUs (Intel Xeon).", "Our DFT code, HSE06 single point with band energies (2 atoms, 7×7×7 k-mesh, bands at 3 k-points): 4 s on 16 vCPUs (Intel Xeon).", "Our DFT code, r²SCAN single point with band energies (2 atoms, 432 k-points, bands at 4 k-points): 5 s on 4 vCPUs (Intel Xeon).", "Our DFT code, r²SCAN DFPT Γ-point phonons, permittivity and Born charges with their ground state (2 atoms, 7×7×7 k-mesh, 12×12×12 k-mesh for the density and further k-points of its own for the field's response): 14 s on 4 vCPUs (Intel Xeon).", "pydefect, finite-size charge corrections, 7 runs: 2 to 3 s each on 4 vCPUs (AMD EPYC), summing to 15 s.", "Its runs, timed or not, include those on the perfect crystal, and any on an element, but not those behind its hull of competing phases."]}}